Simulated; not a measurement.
{"formula": "Ti5Si3", "space_group": "P6_3/mcm", "property": "dilute substitutional solute", "of": {"solute": "B", "on_the_site_of": "Si"}, "method": {"name": "r²SCAN supercell, relaxed in a fixed cell and corrected for its strain", "program": "dft", "known_error": "In pure non-magnetic metals, plain r²SCAN missed 22 measured heats of solution by 0.13 eV on average and up to 0.5, 32 changes of volume by 0.6 Å³ and up to 3.8, with transition metals' the worst, and 18 bindings with a vacancy by 0.07 eV and up to 0.2, and all three heats at saturation were 0.3 to 0.7 eV too high; no compound was checked."}, "notes": ["Those differ slightly, which adds to the error of any difference between the runs, and can by itself fail a check.", "One atom of B took the place of one of Si in a supercell of 96 atoms that repeats every 10.2 Å, and the atoms were relaxed in the fixed cell.", "No site between the atoms was calculated, and B usually prefers one in a metal. Each relaxation kept its starting symmetry, so a lower form with less would have been missed. Zero-point motion and the entropy of vibrations are left out.", "An element's sites are numbered in the order in which the structure lists them."], "structure": {"cell": {"a": 7.445, "c": 5.112}, "sites": [["Ti", "4d", "1/3", "2/3", 0], ["Ti", "6g", 0.2506, 0, 0.25], ["Si", "6g", 0.6081, 0, 0.25]], "relaxed_in": "r²SCAN", "starting_structure": "a measured one from the Crystallography Open Database"}, "values": {"replaces": "Si", "heat_of_solution_from_its_element_eV": -0.92, "chemical_potential_of_the_replaced_atom_for_that_heat_from_its_element_eV": -2.13, "heat_of_solution_at_saturation_eV": 0.92, "change_of_volume_Å3_per_solute_atom": -7.2, "strongest_binding_with_a_neighbouring_vacancy_eV": null}, "ground_state": {"method": "r²SCAN", "program": "dft", "energy_above_hull_meV_per_atom": 0, "magnetic_order": "none"}, "notes_on_the_results": {"notes": ["With a vacancy of Ti1 at 2.63 Å, a check fails. It changes the moments of atoms over 5.0 Å away by up to 0.5 μB, so the supercell has left the crystal's magnetic state. So any figure below for the binding energy is only as calculated, and doesn't count as a value.", "Its heat of solution on Si is −0.92 eV, counted from α-rhombohedral B (space group R-3m), so dissolving it gives off heat. That is for the growth of the host that favours the solute most, with a chemical potential, counted from the element at 0 K, of −2.13 eV for Si, in equilibrium with solid Ti₂Si (structure by analogy). At saturation the heat on Si is 0.92 eV, with chemical potentials, counted from the elements at 0 K, of −1.67 eV for B and −1.95 eV for Si, in equilibrium with solid TiB from the Materials Project and solid Ti₆Si₂B from the Materials Project. The higher that is, the less dissolves there. The other elements' sites weren't calculated, and may be cheaper.", "Relaxing moves the nearest atoms: 9 Ti by 0.10 Å inwards on average; 2 Si by 0.07 Å outwards on average. By the cell's stress and the host's bulk modulus, each atom of B would shrink the crystal by 7.2 Å³, or 47% of a mean atom's volume. For the fixed cell's strain, 0.01 eV has been taken off its energy there. The B has next to no moment.", "Its binding energy with a vacancy of Ti2 at 2.66 Å is 0.20 eV, so they attract. There the B moves 0.32 Å away from the empty site. With other neighbours it is 0.15 eV for Si at 3.02 Å, 0.07 eV for Ti2 at 2.76 Å, −0.05 eV for Ti1 at 2.63 Å and −0.34 eV for Ti2 at 2.56 Å. Each is counted from the solute and the vacancy in cells of their own, with every cell corrected for its strain."]}, "run_times": {"this_property": ["Choice of a supercell: 2 s on 16 vCPUs (Intel Xeon).", "r²SCAN single point, 14 runs: from 11 s (16 atoms, 900 k-points) to 27 min (95 atoms, 3×3×3 k-mesh, spin-polarised) on 16 vCPUs (AMD EPYC), summing to 1.8 h.", "r²SCAN single point, 7 runs (150 k-points, spin-polarised): from 6.6 min (96 atoms) to 40 min (95 atoms) on 32 vCPUs, summing to 2.1 h.", "r²SCAN relaxation in a fixed cell, 25 runs (3×3×3 k-mesh): from 99 s (96 atoms, 4 steps) to 9.6 min (95 atoms, spin-polarised, 4 steps) on 16 vCPUs, summing to 91 min.", "r²SCAN relaxation in a fixed cell (95 atoms, 3×3×3 k-mesh, spin-polarised, 4 steps): 2.0 h on 16 vCPUs (AMD EPYC).", "Together these used 152 vCPU-hours.", "Its runs, timed or not, include those on the perfect crystal, but not any shared ones behind its elements' energies and its competing phases."]}}